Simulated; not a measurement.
{"formula": "Na3GaH6", "space_group": "Cmc2_1", "property": "electric field gradients and quadrupole couplings", "method": {"name": "r²SCAN", "program": "dft", "known_error": "In our tests on 74 crystals, 83 quadrupole couplings of various elements lay typically 10% from the measured ones, and within 25% four times in five, though small ones can be far off."}, "notes": ["The gradients are for atoms at rest. Vzz is the tensor's principal value of largest size. A coupling is the size of eQVzz/h, for the isotope's tabulated quadrupole moment Q (Stone, IAEA, INDC(NDS)-0833, 2021). A site's number counts its element's sites in the structure's order.", "Our tests had no ²H.", "The remaining notes are on the crystal's structure and ground state.", "The gap in r²SCAN is typically 20 to 30% too narrow, by our tests."], "caution": "Some of these results are doubtful; see the notes after them.", "values": {"sites": {"Na1": {"Vzz_1e21_V_per_m2": 1.97, "asymmetry": 0.01, "isotope": "23Na", "quadrupole_coupling_size_MHz": 4.95, "highest_NQR_line_MHz": 2.47}, "Na2": {"Vzz_1e21_V_per_m2": 0.98, "asymmetry": 0.69, "isotope": "23Na", "quadrupole_coupling_size_MHz": 2.48, "highest_NQR_line_MHz": 1.33}, "Ga": {"Vzz_1e21_V_per_m2": 4.01, "asymmetry": 0.71, "Vzz_axis": "at 81° to the line to its nearest atom, an H", "isotope": "69Ga", "quadrupole_coupling_size_MHz": 16.6, "highest_NQR_line_MHz": 8.97}, "H1": {"Vzz_1e21_V_per_m2": 0.9, "asymmetry": 0.0, "isotope": "2H", "quadrupole_coupling_size_MHz": 0.062, "highest_NQR_line_MHz": 0.047}, "H2": {"Vzz_1e21_V_per_m2": 0.99, "asymmetry": 0.15, "isotope": "2H", "quadrupole_coupling_size_MHz": 0.069, "highest_NQR_line_MHz": 0.054}, "H3": {"Vzz_1e21_V_per_m2": 1.08, "asymmetry": 0.09, "isotope": "2H", "quadrupole_coupling_size_MHz": 0.074, "highest_NQR_line_MHz": 0.057}, "H4": {"Vzz_1e21_V_per_m2": -0.159, "asymmetry": 0.81, "isotope": "2H", "quadrupole_coupling_size_MHz": 0.011, "highest_NQR_line_MHz": 0.01}}}, "structure": {"cell": {"a": 9.339, "b": 10.507, "c": 6.082}, "sites": [["Na", "4a", 0, 0.0632, 0], ["Na", "8b", 0.2151, 0.4021, 0.0208], ["Ga", "4a", 0, 0.3326, 0.5939], ["H", "4a", 0, 0.287, 0.8478], ["H", "4a", 0, 0.4842, 0.6064], ["H", "8b", 0.1403, 0.2857, 0.4744], ["H", "8b", 0.1651, 0.0095, 0.2575]], "relaxed_in": "r²SCAN", "starting_structure": "a calculated one from the Alexandria database"}, "ground_state": {"method": "r²SCAN", "program": "dft", "energy_above_hull_meV_per_atom": 51, "magnetic_order": "none"}, "notes_on_the_results": {"notes": ["By Löwdin's projections, Ga's p orbital along the axis of Vzz holds 0.68 electrons, and the two across it 0.74 each on average. These counts move charge from anions to cations, so they compare only between sites with like neighbours, and to about 0.03 electron. In our tests an imbalance of under 0.2 electron followed the gradient poorly.", "Where the asymmetry is near 1, Vzz's sign and axis say little."]}, "run_times": {"this_property": ["r²SCAN single point with electric field gradients (20 atoms, 128 k-points): 33 s on 4 vCPUs (Intel Xeon).", "r²SCAN single point (20 atoms, 128 k-points): 47 s on 4 vCPUs (Intel Xeon).", "Together these used 5.3 vCPU-minutes."]}}